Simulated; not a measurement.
{"material": "amorphous Zn₀.₈Sr₀.₂O₁ on GaN", "family": "amorphous insulators on GaN and silicon carbide", "design": {"channel": "GaN", "host": "Zn", "guest": "Sr", "share": 0.2, "nitrogen": 0}, "what": "one cell of amorphous Zn₀.₈Sr₀.₂O₁", "formula": "Sr13Zn52O65", "method": "Quenched from the melt with the learned potential PET-MAD, which also gave the vibrations, and relaxed with its cell in r²SCAN (our DFT code). The gap with vibrations is from one snapshot, so its difference from the gap at rest is noisy. A gap is at Γ. It passes over one filled level for every 20 anions, and up to as many empty ones that are spread over fewer than ten atoms. The optical permittivity is from r²SCAN in VASP.", "check_against_measurements": {"summary": "Barriers for holes were compared with 18 photoemission values from three groups, mostly of simple oxides on GaN. A change of insulator within one group's values was 0.63 eV off, against 1.03 eV for predicting no change, but among the metal oxides alone it was hardly better than predicting no change. Barriers for electrons failed the same check (1.6 eV off, no better than no change), and oxynitrides, the interface's own dipole and the other properties are unchecked.", "properties": {"barrier for holes": {"bar": "missed, with an error in a change of 0.63 eV, where 0.5 was allowed and predicting no change gives 1.03", "least_change_taken_as_resolved": "0.65 eV"}}, "failed": {"barrier for electrons": "an error in a change of 1.63 eV, against a bar of 0.50 and 1.60 for predicting no change"}}, "known_limit": "Against 12 measured cases on GaN and SiC, ten of this method's conduction edges were within about 0.8 eV, as often high as low. MgO's was about 3 eV too low, and that of an oxide of Al and Ti 1.5 eV too high. So a change in the barrier for electrons between insulators was no better than predicting none.", "caveats": ["By our own rule, a cell is partly crystallised if its cations' strongest Bragg peak is over half a perfect crystal's. Glassy ones have 0.15 to 0.4 of it, and some lie between.", "The hybrid's gaps of these glasses can miss those of real films by about 2 eV either way. Silica's is 9.9 eV against a measured 8.9 (Afanas'ev and Stesmans, 2000), and MgO's barriers on GaN are 2.3 eV for holes and 0.1 for electrons, against a measured 1.2 and 2.8 (Supardan and colleagues, 2019)."], "quench_ps": 15.0, "partly_crystallised": false, "density_g_cm3": 4.998, "optical_permittivity_zz": 3.854, "gap_ev": {"r2scan": 1.756, "hse06": 2.922, "dielectric_dependent_pbe0": 3.734, "dielectric_dependent_pbe0_with_vibrations": 3.554}, "cations": {"Sr": {"anions_around": 6.154, "median_bond_angstrom": 2.561}, "Zn": {"anions_around": 3.75, "median_bond_angstrom": 1.96}}, "largest_force_left_ev_angstrom": 0.038, "structure_from_learned_potential": {"lattice_angstrom": [[12.349, 0.0, 0.0], [0.0, 12.349, 0.0], [0.0, 0.0, 12.349]], "sites_fractional": [["Zn", 0.8356, 0.7402, 0.3909], ["Zn", 0.1668, 0.7829, 0.5668], ["Zn", 0.74, 0.608, 0.7913], ["O", 0.8736, 0.4418, 0.2739], ["O", 0.959, 0.3234, 0.9841], ["Zn", 0.0901, 0.412, 0.9907], ["Sr", 0.9164, 0.434, 0.4719], ["O", 0.3782, 0.111, 0.9327], ["Zn", 0.8599, 0.5362, 0.0168], ["Zn", 0.2257, 0.0692, 0.4789], ["O", 0.636, 0.2867, 0.9456], ["Zn", 0.3906, 0.6245, 0.665], ["O", 0.246, 0.9229, 0.5393], ["Zn", 0.6797, 0.8901, 0.9548], ["Zn", 0.8441, 0.7966, 0.1236], ["O", 0.5325, 0.6608, 0.0669], ["Zn", 0.0342, 0.6782, 0.0437], ["O", 0.4054, 0.4585, 0.1045], ["O", 0.6394, 0.0447, 0.0255], ["O", 0.2541, 0.9071, 0.7803], ["O", 0.6428, 0.145, 0.5391], ["O", 0.8401, 0.1612, 0.8652], ["Zn", 0.6992, 0.2978, 0.0814], ["Sr", 0.5426, 0.4617, 0.9692], ["Zn", 0.851, 0.1739, 0.5703], ["O", 0.7194, 0.7197, 0.9023], ["O", 0.8124, 0.6387, 0.1412], ["Zn", 0.7441, 0.5016, 0.2061], ["O", 0.7398, 0.2128, 0.1968], ["Zn", 0.9878, 0.1942, 0.9049], ["O", 0.7301, 0.4517, 0.0553], ["O", 0.3236, 0.1784, 0.1956], ["Zn", 0.934, 0.6747, 0.5965], ["O", 0.508, 0.8894, 0.644], ["O", 0.5269, 0.3624, 0.6254], ["O", 0.2248, 0.8417, 0.258], ["Zn", 0.4909, 0.4414, 0.746], ["O", 0.0511, 0.7254, 0.897], ["O", 0.3195, 0.7307, 0.03], ["O", 0.6481, 0.4825, 0.7729], ["O", 0.2654, 0.403, 0.6591], ["O", 0.6853, 0.7074, 0.3899], ["Sr", 0.0436, 0.9318, 0.2608], ["Zn", 0.1413, 0.482, 0.6215], ["O", 0.5708, 0.026, 0.2825], ["O", 0.0122, 0.5319, 0.0706], ["Zn", 0.2754, 0.2375, 0.9384], ["Zn", 0.124, 0.0878, 0.0213], ["Zn", 0.2893, 0.9957, 0.8914], ["Zn", 0.6848, 0.6791, 0.0461], ["Sr", 0.3887, 0.429, 0.495], ["Sr", 0.5553, 0.8044, 0.242], ["Zn", 0.3089, 0.3409, 0.1469], ["O", 0.2822, 0.7269, 0.6622], ["O", 0.1235, 0.4618, 0.4697], ["Zn", 0.419, 0.0446, 0.2314], ["O", 0.3887, 0.3294, 0.8579], ["Zn", 0.6645, 0.5566, 0.4024], ["Zn", 0.2821, 0.8647, 0.1134], ["O", 0.4028, 0.5562, 0.803], ["Sr", 0.8027, 0.3592, 0.8521], ["O", 0.7327, 0.9341, 0.8103], ["O", 0.1286, 0.5703, 0.2676], ["Zn", 0.3798, 0.6126, 0.1098], ["Sr", 0.5203, 0.0029, 0.4728], ["O", 0.3532, 0.0569, 0.3824], ["O", 0.8975, 0.2378, 0.4412], ["O", 0.018, 0.8168, 0.6128], ["Sr", 0.8796, 0.7934, 0.8043], ["Sr", 0.9384, 0.2654, 0.1832], ["O", 0.0235, 0.5629, 0.6651], ["Zn", 0.6604, 0.0793, 0.1744], ["Zn", 0.1755, 0.4211, 0.3256], ["O", 0.7837, 0.2875, 0.6653], ["O", 0.7231, 0.4489, 0.4894], ["O", 0.1908, 0.9433, 0.0106], ["O", 0.8753, 0.5478, 0.8624], ["Zn", 0.2356, 0.686, 0.2764], ["Zn", 0.256, 0.2487, 0.6397], ["O", 0.5846, 0.1134, 0.788], ["Zn", 0.4993, 0.2184, 0.571], ["O", 0.4498, 0.829, 0.4086], ["Zn", 0.3891, 0.6888, 0.4324], ["Sr", 0.1038, 0.0117, 0.7036], ["O", 0.3296, 0.3887, 0.3059], ["Zn", 0.053, 0.8826, 0.9589], ["Zn", 0.4854, 0.0171, 0.005], ["Zn", 0.3053, 0.8924, 0.3873], ["Zn", 0.9287, 0.9214, 0.5281], ["Zn", 0.4567, 0.482, 0.2549], ["O", 0.1141, 0.0738, 0.3682], ["O", 0.516, 0.8923, 0.9037], ["Sr", 0.2393, 0.7101, 0.8509], ["Sr", 0.6782, 0.2767, 0.3825], ["O", 0.0505, 0.1014, 0.1485], ["Zn", 0.446, 0.1883, 0.803], ["O", 0.903, 0.0388, 0.627], ["Zn", 0.3745, 0.2223, 0.3351], ["O", 0.7902, 0.6892, 0.6593], ["O", 0.4721, 0.6045, 0.5371], ["O", 0.9003, 0.8779, 0.3867], ["Zn", 0.1688, 0.1606, 0.2407], ["Zn", 0.0937, 0.6128, 0.4257], ["Zn", 0.023, 0.5702, 0.8216], ["O", 0.0963, 0.2915, 0.3011], ["Zn", 0.3527, 0.8799, 0.6608], ["O", 0.3818, 0.1621, 0.6577], ["O", 0.94, 0.6348, 0.4406], ["O", 0.9909, 0.8174, 0.0999], ["O", 0.1556, 0.5039, 0.8759], ["O", 0.39, 0.6325, 0.2745], ["Zn", 0.2827, 0.4402, 0.8184], ["O", 0.4259, 0.929, 0.1251], ["O", 0.7026, 0.8392, 0.1056], ["O", 0.6082, 0.4698, 0.2836], ["Sr", 0.6182, 0.7383, 0.5767], ["O", 0.1383, 0.1506, 0.8785], ["O", 0.4825, 0.2692, 0.4245], ["Zn", 0.6801, 0.4112, 0.6299], ["Zn", 0.0494, 0.2033, 0.4336], ["Zn", 0.6746, 0.1801, 0.6861], ["O", 0.225, 0.6973, 0.4423], ["O", 0.1445, 0.1733, 0.5693], ["Zn", 0.4681, 0.7767, 0.9853], ["Zn", 0.6855, 0.1413, 0.9137], ["O", 0.9809, 0.9602, 0.8498], ["Zn", 0.5804, 0.9517, 0.7647], ["Zn", 0.9856, 0.5305, 0.2259], ["O", 0.1967, 0.3118, 0.0477], ["Zn", 0.8535, 0.0306, 0.783]]}, "structure_after_r2scan": {"lattice_angstrom": [[11.6, -0.019, 0.358], [-0.019, 12.509, 0.29], [0.358, 0.29, 12.792]], "sites_fractional": [["Zn", 0.838, 0.7444, 0.4033], ["Zn", 0.1642, 0.7764, 0.5769], ["Zn", 0.7126, 0.6134, 0.7921], ["O", 0.8673, 0.4303, 0.2787], ["O", 0.9271, 0.319, 0.0053], ["Zn", 0.0775, 0.4056, 0.003], ["Sr", 0.9, 0.4151, 0.4803], ["O", 0.3761, 0.1137, 0.9361], ["Zn", 0.8633, 0.5501, 0.0173], ["Zn", 0.2171, 0.0641, 0.4736], ["O", 0.6668, 0.3126, 0.9337], ["Zn", 0.3695, 0.6002, 0.6536], ["O", 0.2356, 0.9228, 0.5403], ["Zn", 0.7103, 0.9339, 0.9615], ["Zn", 0.8595, 0.7826, 0.109], ["O", 0.5146, 0.7013, 0.0924], ["Zn", 0.0948, 0.6744, 0.0471], ["O", 0.4017, 0.4704, 0.1096], ["O", 0.6448, 0.0639, 0.0194], ["O", 0.2626, 0.9156, 0.7733], ["O", 0.6646, 0.1356, 0.5508], ["O", 0.8485, 0.1676, 0.845], ["Zn", 0.7511, 0.32, 0.056], ["Sr", 0.5418, 0.4649, 0.9587], ["Zn", 0.8355, 0.1382, 0.5435], ["O", 0.6264, 0.6629, 0.9123], ["O", 0.8072, 0.6392, 0.1491], ["Zn", 0.7379, 0.4967, 0.2117], ["O", 0.7416, 0.2308, 0.183], ["Zn", 0.9782, 0.2009, 0.9218], ["O", 0.7158, 0.4761, 0.0643], ["O", 0.3427, 0.1882, 0.1997], ["Zn", 0.9136, 0.656, 0.6032], ["O", 0.5189, 0.913, 0.6375], ["O", 0.536, 0.3295, 0.6434], ["O", 0.2225, 0.8455, 0.2661], ["Zn", 0.4814, 0.4215, 0.7495], ["O", 0.0729, 0.7149, 0.8923], ["O", 0.2558, 0.712, 0.0591], ["O", 0.6431, 0.477, 0.7651], ["O", 0.2759, 0.4104, 0.6462], ["O", 0.6803, 0.7164, 0.3864], ["Sr", 0.0344, 0.9315, 0.2627], ["Zn", 0.1324, 0.4757, 0.6195], ["O", 0.5855, 0.0189, 0.2662], ["O", 0.0179, 0.5359, 0.0717], ["Zn", 0.2693, 0.2374, 0.9514], ["Zn", 0.1324, 0.0689, 0.0198], ["Zn", 0.3227, 0.9817, 0.8836], ["Zn", 0.6729, 0.657, 0.0595], ["Sr", 0.4509, 0.4176, 0.4842], ["Sr", 0.5578, 0.814, 0.239], ["Zn", 0.3091, 0.3443, 0.1553], ["O", 0.2929, 0.7319, 0.6614], ["O", 0.107, 0.4514, 0.4769], ["Zn", 0.4202, 0.0454, 0.2318], ["O", 0.3826, 0.328, 0.8567], ["Zn", 0.6598, 0.5699, 0.4026], ["Zn", 0.2771, 0.8582, 0.1153], ["O", 0.3848, 0.5457, 0.7942], ["Sr", 0.8359, 0.3825, 0.8193], ["O", 0.7342, 0.9291, 0.8154], ["O", 0.1224, 0.5676, 0.2805], ["Zn", 0.3707, 0.624, 0.1161], ["Sr", 0.5421, 0.0085, 0.4534], ["O", 0.3561, 0.0522, 0.3783], ["O", 0.887, 0.2257, 0.4252], ["O", 0.0035, 0.7931, 0.6207], ["Sr", 0.8901, 0.7885, 0.7937], ["Sr", 0.9507, 0.2584, 0.1981], ["O", 0.0054, 0.5478, 0.6762], ["Zn", 0.6652, 0.1026, 0.1632], ["Zn", 0.1812, 0.4202, 0.342], ["O", 0.8045, 0.3143, 0.6479], ["O", 0.6896, 0.4471, 0.4844], ["O", 0.2038, 0.9329, 0.9974], ["O", 0.8621, 0.5805, 0.8692], ["Zn", 0.2239, 0.6918, 0.2831], ["Zn", 0.2562, 0.2623, 0.6215], ["O", 0.5924, 0.126, 0.7835], ["Zn", 0.4994, 0.1923, 0.5831], ["O", 0.4528, 0.8285, 0.417], ["Zn", 0.385, 0.6849, 0.4298], ["Sr", 0.1237, 0.0418, 0.7168], ["O", 0.3426, 0.3815, 0.3196], ["Zn", 0.0604, 0.8703, 0.9507], ["Zn", 0.4826, 0.0211, 0.0128], ["Zn", 0.3024, 0.8908, 0.3901], ["Zn", 0.939, 0.9119, 0.5417], ["Zn", 0.4503, 0.4928, 0.2513], ["O", 0.106, 0.0695, 0.3654], ["O", 0.4853, 0.9078, 0.897], ["Sr", 0.2788, 0.7321, 0.8507], ["Sr", 0.6912, 0.2829, 0.3665], ["O", 0.0633, 0.0966, 0.1491], ["Zn", 0.4367, 0.1883, 0.8006], ["O", 0.9141, 0.0332, 0.627], ["Zn", 0.3797, 0.2226, 0.3408], ["O", 0.7651, 0.6957, 0.6675], ["O", 0.4697, 0.5992, 0.5308], ["O", 0.8957, 0.8827, 0.4071], ["Zn", 0.1792, 0.1529, 0.2409], ["Zn", 0.0818, 0.6035, 0.4334], ["Zn", 0.0288, 0.5808, 0.8236], ["O", 0.1144, 0.2888, 0.3008], ["Zn", 0.3547, 0.8894, 0.6458], ["O", 0.3615, 0.156, 0.6709], ["O", 0.9181, 0.6212, 0.4549], ["O", 0.0142, 0.8102, 0.0976], ["O", 0.1103, 0.4503, 0.8576], ["O", 0.384, 0.6357, 0.2822], ["Zn", 0.2634, 0.4306, 0.8111], ["O", 0.4191, 0.9365, 0.1314], ["O", 0.7156, 0.8323, 0.0723], ["O", 0.5986, 0.4723, 0.3013], ["Sr", 0.5974, 0.7487, 0.5682], ["O", 0.1325, 0.1583, 0.8914], ["O", 0.4954, 0.2317, 0.4354], ["Zn", 0.6805, 0.4242, 0.6292], ["Zn", 0.0521, 0.2043, 0.4285], ["Zn", 0.6856, 0.2123, 0.6831], ["O", 0.211, 0.6959, 0.4506], ["O", 0.1489, 0.1819, 0.5531], ["Zn", 0.5325, 0.7791, 0.9585], ["Zn", 0.6829, 0.1681, 0.903], ["O", 0.9843, 0.9503, 0.8472], ["Zn", 0.5814, 0.9653, 0.761], ["Zn", 0.9831, 0.5257, 0.2233], ["O", 0.1931, 0.3148, 0.0602], ["Zn", 0.8603, 0.0327, 0.7795]]}, "run_times": ["r²SCAN and HSE06 on the channel's crystal in our DFT code (4 atoms): 11 s on 16 vCPUs (Intel Xeon).", "melt, quench and vibrations of the glass with PET-MAD, 6 runs (130 atoms): 2,488 to 2,893 s each on 4 vCPUs (AMD EPYC).", "r²SCAN relaxation of the glass in our DFT code, 6 runs (130 atoms): 944 to 1,927 s each on 16 vCPUs (Intel Xeon).", "levels of the glass in our DFT code, once with HSE06 and twice with dielectric-dependent PBE0, 6 runs (130 atoms): 876 to 1,721 s each on 16 vCPUs (Intel Xeon).", "melt and quench of the insulator on the channel with PET-MAD, 10 runs (317 atoms): 658 to 2,556 s each on 16 vCPUs (AMD EPYC, Intel Xeon).", "r²SCAN relaxation of the stack in our DFT code, 10 runs (407 atoms): 626 to 1,497 s each on 16 vCPUs (Intel Xeon)."]}